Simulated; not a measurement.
{"property": "hyperfine couplings of a paramagnetic defect, as ESR and ENDOR would see them", "host": "α-Al₂O₃", "formula": "Al2O3", "defect": "Mg on a site of Al next to N on a site of O", "symbol": "Mg_Al–N_O", "charge": 0, "spin_S": "1", "method": "Every coupling is calculated by DFT, and not measured, in the plane-wave PAW program VASP 6.6.1 (a patched build), with the tensors as in Szász, Hornos, Marsman and Gali (Phys. Rev. B 88, 075202). Each is under its method's name: the screened hybrid HSE06; DD-PBE0, an unscreened hybrid with a share of 1/ε∞ = 0.322 of exact exchange (with ε∞ from r²SCAN in our DFT code); the meta-GGA r²SCAN; or the GGA PBEsol. With less exact exchange a trapped carrier tends to spread further. The cell has 190 sites, on r²SCAN's lattice from our DFT code, with the Γ point alone, a cutoff of 405 eV and the PAW files Al_GW, Mg_pv, N and O. The starting structure and the spin came from an earlier search over sites, shapes and spins, in r²SCAN and HSE06 in our DFT code. HSE06 relaxed it at that spin, aiming at forces under 0.05 eV/Å. Each method was then made self-consistent at that one structure and spin, from HSE06's orbitals. The contact term includes VASP's perturbative term for the core's polarisation at N and O, which VASP finds with a GGA's potential in every method. It leaves out the frozen core's polarisation at Al and Mg. The calculation is scalar-relativistic, with no spin–orbit coupling, and so has no g shift and no orbital term. It has no vibrations either. Nuclear spins, moments and abundances are from EasySpin's table, after Stone (IAEA INDC(NDS)-0658 and 0650).", "lab_check": "For nuclei other than transition-metal guests' own, the method passed its check against 73 measured couplings of 45 centres: HSE06's median error in a coupling's size was 7%, with 65 within 30%. DD-PBE0's was 7%, r²SCAN's 10% and PBEsol's 19%. HSE06's median error in 16 measured quadrupole couplings' sizes was 8%, and 58 of 71 centres had the point group of their source's model. Signs weren't checked, and many of the measured values were read from abstracts or from others' tables. Another 8 measured centres have no finished calculation.", "known_error": "In tests in HSE06 on a few centres, the largest coupling of the atom with the most spin changed by up to 7% in a cell twice as large (5 centres, in SiC, AlN, Si₃N₄ and HfO₂), by up to 3% with a higher cutoff and finer grids (9 centres), and by under 1% when relaxed further (10). In the first two of those tests, weaker couplings changed by up to 11% and 6%. All of those were at the Γ point. For five more centres in smaller cells of InGaZnO₄, In₂O₃ and ZnO, three of them at a mean-value point, the higher cutoff and finer grids changed none by over 4%. In narrower gaps the spin reaches further, and the errors are larger: for Se⁺ in Si, in PBEsol, 512 sites on a mesh changed the nearest Si's coupling by about 20%, and a weaker one by over a factor of two. Each PAW file was tested on a few small radicals or free ions, against all-electron X2C in PySCF in the same functional, with the coupling's operator by our own code. Each isotope below has VASP's error in a for the worst test with s-like spin, and for the worst with pure p or d spin, whose a comes from polarisation alone, where there was such a test. Those errors are percentages of the all-electron HSE06 value, and a positive one lies on the side away from zero. With p or d spin, much of r²SCAN's and PBEsol's difference from HSE06 in a is this error in the core's treatment, so b and the atoms' spins compare the functionals more fairly. The field gradients weren't tested in that way. Quadrupole couplings of B, Zn, Ga, Ge and In may be somewhat off. Searching 61 defects again, with three times the random moves, found a lower state at 7 of their 183 stable charges (4%).", "definitions": "Couplings are for H = S·A·I, with the state's whole spin S, and include the sign of the isotope's magnetic moment. The isotropic part a is the contact term. The axial part b is half of the dipolar principal value of largest size, so an axial tensor has a + 2b along its axis and a − b across it. At g = 2, 28.0 MHz splits a line by 1 mT. Vzz is the electric field gradient's principal value of largest size, and η is |Vxx − Vyy|/|Vzz|. In the methods other than HSE06, b and Vzz are from the principal values whose axes lie nearest to HSE06's. An atom's spin is the net spin, in electrons, of all the space that is nearer to it than to any other atom, so a vacancy's is shared among its neighbours. The parts by angular momentum are those within its PAW sphere, which misses much of a diffuse orbital and can take in some of a neighbour's. Places are in Å from the defect's middle. They and the axes are in the Cartesian frame of the primitive cell below. A small v is a vacancy.", "notes": ["Another state, with S = 0, was relaxed too, and in HSE06 lies 0.19 eV above this one.", "The quadrupole coupling of Al may be somewhat too small, through its PAW file."], "structure_in_HSE06": {"in_words": "One Mg lies on a 6-fold site of Al, with 5 O at 1.90 to 2.13 Å and 1 N at 2.30 Å. One N lies on a 4-fold site of O, with 3 Al at 1.91 to 2.25 Å and 1 Mg at 2.30 Å. Those two atoms are 2.30 Å apart.", "atoms_as_element_x_y_z_spin": ["Mg -0.43 -0.76 0.75 0.02", "N 0.43 0.76 -0.75 1.59", "O -1.39 -2.23 1.48 0.00", "Al -0.48 2.13 0.24 0.00", "Al 2.12 0.62 -1.67 0.00", "O 1.38 -0.84 1.45 0.02", "O -1.16 0.88 1.51 0.01", "O -1.82 -0.72 -0.78 0.05", "O 0.38 -1.98 -0.80 0.03", "Al -0.40 -0.84 -2.10 0.02", "O 1.29 1.90 -2.90 0.05"]}, "spin_on_all_atoms_by_element": {"HSE06": {"Al": 0.02, "Mg": 0.02, "N": 1.59, "O": 0.37}, "DD-PBE0": {"Al": 0.02, "Mg": 0.02, "N": 1.63, "O": 0.34}, "r²SCAN": {"Al": 0.01, "Mg": 0.02, "N": 1.53, "O": 0.44}, "PBEsol": {"Al": 0.03, "Mg": 0.02, "N": 1.42, "O": 0.53}}, "isotopes": {"¹⁴N": {"I": "1", "γ/2π_MHz/T": 3.078, "Q_barn": 0.02044, "natural_abundance_percent": 99.632, "tests_on_radicals": {"with s-like spin": {"all_electron_a_in_HSE06_MHz": 127, "VASP's_error_percent": {"HSE06": 2, "r²SCAN": 13, "PBEsol": 5}}, "with pure p spin": {"all_electron_a_in_HSE06_MHz": 26.2, "VASP's_error_percent": {"HSE06": 6, "r²SCAN": 67, "PBEsol": 22}}, "VASP's_error_in_b_in_HSE06_percent": 3}}, "²⁵Mg": {"I": "5/2", "γ/2π_MHz/T": -2.608, "Q_barn": 0.199, "natural_abundance_percent": 10.0, "tests_on_radicals": {"with s-like spin": {"all_electron_a_in_HSE06_MHz": -177, "VASP's_error_percent": {"HSE06": 0, "r²SCAN": -6, "PBEsol": 0}}, "VASP's_error_in_b_in_HSE06_percent": 1}}, "²⁷Al": {"I": "5/2", "γ/2π_MHz/T": 11.103, "Q_barn": 0.1466, "natural_abundance_percent": 100.0, "tests_on_radicals": {"with s-like spin": {"all_electron_a_in_HSE06_MHz": 640, "VASP's_error_percent": {"HSE06": -1, "r²SCAN": -5, "PBEsol": 0}}, "with pure p spin": {"all_electron_a_in_HSE06_MHz": -118, "VASP's_error_percent": {"HSE06": 4, "r²SCAN": 11, "PBEsol": -4}}, "VASP's_error_in_b_in_HSE06_percent": 0}}, "¹⁷O": {"I": "5/2", "γ/2π_MHz/T": -5.774, "Q_barn": -0.0256, "natural_abundance_percent": 0.038, "tests_on_radicals": {"with s-like spin": {"all_electron_a_in_HSE06_MHz": -275, "VASP's_error_percent": {"HSE06": 3, "r²SCAN": 15, "PBEsol": 6}}, "with pure p spin": {"all_electron_a_in_HSE06_MHz": -58.8, "VASP's_error_percent": {"HSE06": 5, "r²SCAN": 69, "PBEsol": 19}}, "VASP's_error_in_b_in_HSE06_percent": 2}}}, "about_the_shells": "No symmetry was imposed on the runs. The approximate point group has those of the crystal's operations that keep the nearby atoms within 0.07 Å (0.2 Å in a flexible network, if its bonds match), and the main spins and their couplings within 15%, in HSE06 or on a mesh if one was run. Spins and tensors are averaged over it, since the supercell and its k-point often have less symmetry than the defect. Where they split like nuclei by more than that, the group found is too low. A shell is the nuclei of one element that lie about as far from the defect's middle and whose principal values match within about 5% of the largest, by symmetry or by chance. Its values are their mean, and its place, neighbours and axis are those of one of them. Only the defect's own atoms, those with the most spin and the most strongly coupled are given, and none that lies nearly as close to the defect's image in the next cell. The values are for one frozen structure, whose spin can be gathered on fewer atoms than ESR finds. A real centre that hops or tunnels between like distortions shows their average, and one on another of the host's sites may differ.", "approximate_point_group": "C1", "shells": [{"nucleus": "¹⁴N", "count": 1, "role": "the defect's own and the one with the most spin in HSE06", "place_Å": "0.43 0.76 -0.75", "neighbours": "3 Al at 1.91 to 2.25 Å and 1 Mg at 2.30 Å", "spin_on_each_atom": {"HSE06": 1.593, "DD-PBE0": 1.629, "r²SCAN": 1.534, "PBEsol": 1.418}, "spin_in_its_sphere_in_HSE06": {"s": 0.032, "p": 1.074}, "isotropic_a_MHz": {"HSE06": 14.4, "DD-PBE0": 15.5, "r²SCAN": 37.5, "PBEsol": 13.0}, "core's_part_of_a_in_HSE06_MHz": -39.8, "axial_b_MHz": {"HSE06": -20.2, "DD-PBE0": -20.6, "r²SCAN": -19.6, "PBEsol": -17.6}, "principal_values_in_HSE06_MHz": [37.5, 31.6, -26.1], "axis_of_b_in_HSE06": "0.69 -0.48 -0.55", "quadrupole_coupling_eQVzz/h_MHz": {"HSE06": -6.32, "DD-PBE0": -6.47, "r²SCAN": -6.03, "PBEsol": -5.44}, "η_in_HSE06": 0.07}, {"nucleus": "²⁵Mg", "count": 1, "role": "the defect's own", "place_Å": "-0.43 -0.76 0.75", "from_the_nearest_atom_with_the_most_spin_Å": 2.3, "neighbours": "5 O at 1.90 to 2.13 Å and 1 N at 2.30 Å", "spin_on_each_atom": {"HSE06": 0.017, "DD-PBE0": 0.017, "r²SCAN": 0.016, "PBEsol": 0.018}, "spin_in_its_sphere_in_HSE06": {"s": -0.001, "p": 0.002, "d": 0.003}, "isotropic_a_MHz": {"HSE06": 0.88, "DD-PBE0": 0.86, "r²SCAN": 0.83, "PBEsol": 0.51}, "axial_b_MHz": {"HSE06": -0.6, "DD-PBE0": -0.61, "r²SCAN": -0.57, "PBEsol": -0.53}, "principal_values_in_HSE06_MHz": [1.49, 1.47, -0.31], "axis_of_b_in_HSE06": "0.43 0.64 -0.64", "quadrupole_coupling_eQVzz/h_MHz": {"HSE06": 8.0, "DD-PBE0": 8.12, "r²SCAN": 7.76, "PBEsol": 6.94}, "η_in_HSE06": 0.22}, {"nucleus": "²⁷Al", "count": 1, "place_Å": "-0.48 2.13 0.24", "from_the_nearest_atom_with_the_most_spin_Å": 1.91, "neighbours": "5 O at 1.84 to 1.97 Å and 1 N at 1.91 Å", "spin_on_each_atom": {"HSE06": -0.003, "DD-PBE0": -0.003, "r²SCAN": -0.007, "PBEsol": -0.002}, "spin_in_its_sphere_in_HSE06": {"s": -0.005, "p": -0.006, "d": 0.002}, "isotropic_a_MHz": {"HSE06": -20.0, "DD-PBE0": -20.3, "r²SCAN": -22.4, "PBEsol": -19.1}, "axial_b_MHz": {"HSE06": 1.39, "DD-PBE0": 1.4, "r²SCAN": 1.08, "PBEsol": 1.19}, "principal_values_in_HSE06_MHz": [-21.4, -21.4, -17.2], "axis_of_b_in_HSE06": "-0.53 0.65 0.55", "quadrupole_coupling_eQVzz/h_MHz": {"HSE06": -3.97, "DD-PBE0": -3.82, "r²SCAN": -4.3, "PBEsol": -4.76}, "η_in_HSE06": 0.32}, {"nucleus": "²⁷Al", "count": 1, "place_Å": "2.12 0.62 -1.67", "from_the_nearest_atom_with_the_most_spin_Å": 1.93, "neighbours": "5 O at 1.83 to 1.96 Å and 1 N at 1.93 Å", "spin_on_each_atom": {"HSE06": 0.003, "DD-PBE0": 0.003, "r²SCAN": -0.001, "PBEsol": 0.004}, "spin_in_its_sphere_in_HSE06": {"s": -0.004, "p": -0.003, "d": 0.003}, "isotropic_a_MHz": {"HSE06": -17.0, "DD-PBE0": -17.0, "r²SCAN": -19.4, "PBEsol": -16.0}, "axial_b_MHz": {"HSE06": 2.06, "DD-PBE0": 2.1, "r²SCAN": 1.71, "PBEsol": 1.78}, "principal_values_in_HSE06_MHz": [-19.1, -19.1, -12.9], "axis_of_b_in_HSE06": "0.86 -0.11 -0.50", "quadrupole_coupling_eQVzz/h_MHz": {"HSE06": -3.36, "DD-PBE0": -3.2, "r²SCAN": -3.74, "PBEsol": -4.23}, "η_in_HSE06": 0.66}, {"nucleus": "¹⁷O", "count": 1, "place_Å": "1.29 1.90 -2.90", "from_the_nearest_atom_with_the_most_spin_Å": 2.58, "neighbours": "4 Al at 1.86 to 1.99 Å", "spin_on_each_atom": {"HSE06": 0.051, "DD-PBE0": 0.047, "r²SCAN": 0.06, "PBEsol": 0.071}, "spin_in_its_sphere_in_HSE06": {"s": 0.002, "p": 0.045}, "isotropic_a_MHz": {"HSE06": -6.25, "DD-PBE0": -6.57, "r²SCAN": -7.45, "PBEsol": -4.82}, "core's_part_of_a_in_HSE06_MHz": 3.79, "axial_b_MHz": {"HSE06": -4.97, "DD-PBE0": -4.64, "r²SCAN": -5.65, "PBEsol": -6.21}, "principal_values_in_HSE06_MHz": [-16.2, -1.32, -1.25], "axis_of_b_in_HSE06": "-0.39 -0.45 0.80", "quadrupole_coupling_eQVzz/h_MHz": {"HSE06": 1.99, "DD-PBE0": 2.06, "r²SCAN": 1.78, "PBEsol": 1.6}, "η_in_HSE06": 0.41}, {"nucleus": "¹⁷O", "count": 1, "place_Å": "-1.82 -0.72 -0.78", "from_the_nearest_atom_with_the_most_spin_Å": 2.7, "neighbours": "3 Al at 1.83 to 1.94 Å and 1 Mg at 2.07 Å", "spin_on_each_atom": {"HSE06": 0.053, "DD-PBE0": 0.049, "r²SCAN": 0.061, "PBEsol": 0.07}, "spin_in_its_sphere_in_HSE06": {"s": 0.002, "p": 0.047}, "isotropic_a_MHz": {"HSE06": -5.96, "DD-PBE0": -6.38, "r²SCAN": -7.15, "PBEsol": -4.19}, "core's_part_of_a_in_HSE06_MHz": 3.86, "axial_b_MHz": {"HSE06": -5.04, "DD-PBE0": -4.74, "r²SCAN": -5.67, "PBEsol": -6.0}, "principal_values_in_HSE06_MHz": [-16.0, -0.93, -0.9], "axis_of_b_in_HSE06": "0.84 0.51 0.17", "quadrupole_coupling_eQVzz/h_MHz": {"HSE06": 2.46, "DD-PBE0": 2.49, "r²SCAN": 2.27, "PBEsol": 2.15}, "η_in_HSE06": 0.95}, {"nucleus": "¹⁷O", "count": 1, "place_Å": "1.07 2.03 1.46", "from_the_nearest_atom_with_the_most_spin_Å": 2.63, "neighbours": "4 Al at 1.85 to 2.01 Å", "spin_on_each_atom": {"HSE06": 0.045, "DD-PBE0": 0.04, "r²SCAN": 0.053, "PBEsol": 0.064}, "spin_in_its_sphere_in_HSE06": {"s": 0.002, "p": 0.04}, "isotropic_a_MHz": {"HSE06": -4.84, "DD-PBE0": -5.12, "r²SCAN": -5.88, "PBEsol": -3.58}, "core's_part_of_a_in_HSE06_MHz": 3.3, "axial_b_MHz": {"HSE06": -4.36, "DD-PBE0": -4.04, "r²SCAN": -5.08, "PBEsol": -5.59}, "principal_values_in_HSE06_MHz": [-13.5, -0.52, -0.44], "axis_of_b_in_HSE06": "0.21 0.57 0.80", "quadrupole_coupling_eQVzz/h_MHz": {"HSE06": 1.97, "DD-PBE0": 2.04, "r²SCAN": 1.74, "PBEsol": 1.59}, "η_in_HSE06": 0.42}, {"nucleus": "²⁷Al", "count": 1, "place_Å": "-0.40 -0.84 -2.10", "from_the_nearest_atom_with_the_most_spin_Å": 2.25, "neighbours": "5 O at 1.80 to 1.94 Å and 1 N at 2.25 Å", "spin_on_each_atom": {"HSE06": 0.015, "DD-PBE0": 0.016, "r²SCAN": 0.013, "PBEsol": 0.017}, "spin_in_its_sphere_in_HSE06": {"s": -0.002, "p": 0.002, "d": 0.005}, "isotropic_a_MHz": {"HSE06": -10.6, "DD-PBE0": -11.0, "r²SCAN": -9.67, "PBEsol": -5.65}, "axial_b_MHz": {"HSE06": 2.21, "DD-PBE0": 2.27, "r²SCAN": 2.03, "PBEsol": 2.04}, "principal_values_in_HSE06_MHz": [-12.9, -12.8, -6.19], "axis_of_b_in_HSE06": "0.38 0.72 0.58", "quadrupole_coupling_eQVzz/h_MHz": {"HSE06": 4.28, "DD-PBE0": 4.42, "r²SCAN": 3.91, "PBEsol": 3.73}, "η_in_HSE06": 0.66}], "zero_field_splitting": {"about": "It's for H = D(Sz² − S(S+1)/3) + E(Sx² − Sy²), and has only the electrons' magnetic dipole interaction, in one spin-polarised determinant. That leaves out spin–orbit coupling, which matters beside heavier atoms, or where two spins share one atom or a diatomic. It isn't corrected for spin contamination, which can change it by tens of per cent. A D or an E under about 150 MHz can be wholly the supercell's, and where E is near D/3, D's sign means little. Unless symmetry makes it zero, a small E beside a large D is rough, and is given only as a bound. It missed its check against 8 measured centres in diamond, SiC and h-BN: HSE06's median error in D's size was 42%, with 6 too large, and PBEsol's was 23%.", "D_MHz": {"HSE06": 42497, "DD-PBE0": 44389, "r²SCAN": 41123, "PBEsol": 32756}, "size_of_E_MHz": {"HSE06": "under 710", "DD-PBE0": "under 700"}, "axis_in_HSE06": "0.69 -0.48 -0.54"}, "agreement_between_methods": {"about": "Each is against HSE06. The overlap is 1 − Σ|s − s′|/Σ(|s| + |s′|) over all atoms, and is 1 where their spins are the same. The counts and the mean are over the shells above that have a principal value of 5 MHz or more in HSE06, and the mean is of the changes' sizes, in the principal value whose axis lies nearest to that of HSE06's largest.", "DD-PBE0": {"overlap_of_the_atoms'_spins": 0.98, "shells_with_the_same_sign_of_a": "7 of 7", "same_strongest_shell": true, "mean_change_in_the_largest_principal_value_percent": 2}, "r²SCAN": {"overlap_of_the_atoms'_spins": 0.96, "shells_with_the_same_sign_of_a": "7 of 7", "same_strongest_shell": true, "mean_change_in_the_largest_principal_value_percent": 20}, "PBEsol": {"overlap_of_the_atoms'_spins": 0.91, "shells_with_the_same_sign_of_a": "7 of 7", "same_strongest_shell": true, "mean_change_in_the_largest_principal_value_percent": 11}}, "host_crystal": {"space_group": "R-3c", "primitive_cell_Å": ["-4.7596 0.0000 0.0000", "2.3798 -4.1219 0.0000", "-2.3798 1.3740 4.3321"], "supercell_matrix": [[-2, -3, -1], [0, 2, -1], [3, 0, -1]], "nearest_image_Å": 12.7}, "run_times": ["a rough start in PBEsol or PBEsol+U, an HSE06 relaxation, and the couplings in HSE06 and then in the three other methods, in VASP (190 atoms): 4,602 s on 16 vCPUs (AMD EPYC).", "a rough start in PBEsol or PBEsol+U and an HSE06 relaxation of the other state, in VASP (190 atoms): 2,227 s on 16 vCPUs (Intel Xeon)."]}